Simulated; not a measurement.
{"formula": "Rb2CoF6", "space_group": "Fm-3m", "property": "orbital make-up of the electronic states", "method": {"name": "r²SCAN+U (U = 2.3 eV on Co), with Löwdin's projections of the states", "program": "our DFT code", "known_error": "In our tests on eleven compounds of Cr to Ni, VASP's U, which acts on other orbitals than our DFT code's, gave the d states 1 to 9 points more of the valence edge, in one made the lowest empty state another band's, and moved the d states' centre up by up to 0.4 eV and the anion's p down by up to 0.6 in the five where those were compared, while another choice of orbitals often changes a share by 10 to 60% of itself."}, "notes": ["Our DFT code projects the states on free atoms' orbitals, made orthogonal by Löwdin's method, and our own script averages over energy, so counts and shares are approximate.", "A shell's centre is the mean energy of the middle 80% of its filled states, over all its element's atoms, and its marks are the means around their 10% and 90% points. Its count includes its share of the bonds, so a formally empty shell has one too.", "What a shell has below the lowest energy that is counted, as in the 2s bands of N, O and F, is left out, so its count can be short.", "Energies are from the valence-band top, and states are counted down to −12 eV, or −17 for Rb 4p. A shell may have gaps between its marks, so its centre is a mean and needn't be a level. Weight in a distant band can pull a mark far out, and the centre too.", "The U lowers the filled states of the shell that it acts on and raises the empty ones, so these figures depend on its size.", "The shares of the highest filled and the lowest empty state are means over any states that are degenerate with them. Those within 0.3 eV can differ, since a flatter band nearby can outweigh that state.", "The rest of the states lies in shells that aren't named, such as most elements' outer s, or in no orbital, as between the atoms. Most metals' empty p shells aren't projected on, so their neighbours' counts and shares take in part of that weight.", "These states are calculated without spin–orbit coupling, which would split Rb 4p.", "The remaining notes are on the crystal's structure and ground state.", "In our tests on five chlorides and bromides, the gap in r²SCAN with a U was up to 1.5 eV too narrow. We have tested no fluoride, whose gap may be several eV too narrow.", "r²SCAN+U can choose the wrong magnetic order, or give one to a crystal that really has none.", "With a U, an order of the d orbitals can distort a crystal far more than it really does."], "caution": "The crystal's structure or ground state is in some doubt; see the notes after the results.", "values": {"filled_shells": {"Rb 4p": {"electrons_per_atom": 6.0, "centre_eV": -6.76, "lower_mark_eV": -6.9, "upper_mark_eV": -6.3}, "Co 3d": {"electrons_per_atom": 6.7, "centre_eV": -3.26, "lower_mark_eV": -5.0, "upper_mark_eV": -0.2}, "F 2p": {"electrons_per_atom": 5.6, "centre_eV": -1.83, "lower_mark_eV": -4.1, "upper_mark_eV": -0.6}}, "shares_within_0.3_eV_of_the_valence_band_top_percent": {"F 2p": 51, "Co 3d": 48, "the rest": 2}, "shares_within_0.3_eV_of_the_conduction_band_bottom_percent": {"Co 3d": 81, "F 2p": 18, "the rest": 1}, "shares_of_the_highest_filled_state_percent": {"F 2p": 52, "Co 3d": 47, "the rest": 1}, "shares_of_the_lowest_empty_state_percent": {"Co 3d": 82, "F 2p": 17, "the rest": 1}, "other_spins_edge_below_the_valence_band_top_eV": 0.43, "other_spins_edge_above_the_conduction_band_bottom_eV": 0.4, "top_and_bottom_have_opposite_spins": false}, "structure": {"cell": {"a": 8.422}, "sites": [["Rb", "8c", 0.25, 0.25, 0.25], ["Co", "4a", 0, 0, 0], ["F", "24e", 0.2125, 0, 0]], "relaxed_in": "r²SCAN+U (U = 2.3 eV on Co)", "starting_structure": "a calculated one from the Materials Project"}, "ground_state": {"method": "r²SCAN+U", "program": "our DFT code", "energy_above_hull_meV_per_atom": 0, "magnetic_order": "ferromagnetic", "kind_of_order_is_decided_in_this_method": false}, "notes_on_the_results": {"notes": ["The highest energy at which Rb 4p holds most of the states is −6.54 eV, and the next band begins 1.15 eV above that.", "The remaining notes are on the crystal's structure and ground state.", "The crystal's relaxation began in space group I4/mmm with 9 atoms in the primitive cell, and ended within 0.03 Å of the higher symmetry of space group Fm-3m.", "The magnetic order is undecided, since the lowest states are too close to rank with confidence.", "The electrons with a U may settle in several states, and this is the lowest that a search found in this cell."]}, "run_times": {"this_property": ["Our DFT code, r²SCAN+U single point with density of states (9 atoms, 5×5×5 k-mesh, 12×12×12 k-mesh for the density of states, spin-polarised): 24 s on 16 vCPUs (AMD EPYC)."]}}